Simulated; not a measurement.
{"formula": "Ca3Mg2In", "space_group": "P4/mmm", "property": "optical response and colour of a metal", "method": {"name": "r²SCAN", "program": "dft", "known_error": "In our tests on 21 metals, its reflectance near 633 nm missed the measured one by 4 percentage points in the median, but by 19 to 28 in copper, TiN and AuAl₂, and in an earlier test by 38 in VN."}, "notes": ["The spectrum is that of independent particles, without local fields or spin–orbit coupling. The free electrons' damping isn't calculated, but taken as 0.1 eV. The transitions between bands are smeared by 0.1 eV, and their lifetimes, which would smooth peaks and dips, are left out.", "A reflectance is a flat surface's at normal incidence, and the colour is that of its mirror reflection in daylight. They and ε are means over polarisations. The film is free-standing and has that mean ε, and the sunlight is AM1.5G. The sphere is far smaller than the wavelength, and a value for a range is a mean over photon energy.", "The lowest plasmon is taken as the first energy at which ε₁ rises through zero with an ε₂ under 2, or under 5 if that zero is sharp. The strongest peak of energy loss can lie far higher. Over 8 eV ε₁ often grazes zero, so the plasmon can be many eV wide, and another zero could have counted. Its energy hasn't been tested against measurement."], "caution": "The crystal's structure or ground state is in some doubt; see the notes after the results.", "values": {"unscreened_plasma_energy_of_free_electrons_eV": 5.0, "least_unscreened_plasma_energy_over_polarisations_eV": 4.46, "polarisation_of_plasmon_and_onset": "across c", "lowest_plasmon_eV": 10.01, "interband_onset_eV": null, "reflectance_percent": {"450 nm": 55, "550 nm": 62, "633 nm": 60, "650 nm": 60}, "permittivity_at_633_nm": {"ε1": -7.0, "ε2": 13}, "interband_ε2": {"0.5 eV": 64, "0.75 eV": 17, "1 eV": 7.3, "1.25 eV": 7.8, "1.5 eV": 12, "2 eV": 12, "3 eV": 6.3, "5 eV": 2.4}, "plasmonic_quality_−ε1/ε2_at_633_nm": 0.55, "colour_CIELAB": {"L*": 83, "a*": -3, "b*": 5, "C*": 5}, "sunlight_absorbed_by_an_opaque_piece_percent": 32, "daylight_through_a_10_nm_film_percent": 37, "width_of_hyperbolic_range_eV": 0.0, "absorption_of_a_small_sphere_in_water_um2_per_um3": {"400 to 700 nm": 30, "700 to 1350 nm": 7.8}, "mean_interband_ε2_from_800_to_2500_nm": 16}, "structure": {"cell": {"a": 3.903, "c": 11.87}, "sites": [["Ca", "1a", 0, 0, 0], ["Ca", "2g", 0, 0, 0.3427], ["Mg", "2h", 0.5, 0.5, 0.1706], ["In", "1d", 0.5, 0.5, 0.5]], "relaxed_in": "r²SCAN", "starting_structure": "a calculated one from the Alexandria database"}, "ground_state": {"method": "r²SCAN", "program": "dft", "energy_above_hull_meV_per_atom": 45, "magnetic_order": "none"}, "notes_on_the_results": {"notes": ["The free electrons' plasma energy is 5.00 eV (5.2 across c and 4.5 along c). The plasmon is given for light polarised across c, where the crystal conducts best. With the transitions between bands, the lowest plasmon lies at 10.01 eV, where that polarisation's ε₁ rises through zero and ε₂, with the free electrons' part, is 0.20.", "Up to 8 eV, the mean ε₂ of the transitions between bands has a local peak of 13 at 1.7 eV. For light polarised across c, the ε₂ of the transitions between bands is already over 1 at 0.3 eV, the lowest energy that is looked at, so no onset is given. A clear window, in which it stays under 1 just above the plasmon, is looked for only where the plasmon lies under 5 eV.", "Between 0.5 and 5 eV, a small sphere of it in water absorbs with its most prominent peak at 4.51 eV, where its cross-section for each volume is 157 μm² per μm³ and ε is −2.8 + 2.6i for the polarisation that absorbs most. The sphere's plasmon needs ε₁ near −3.5 and a small ε₂.", "The remaining notes are on the crystal's structure and ground state.", "Another structure of this formula, one from Alexandria in space group Cmmm, lies 8 meV per atom below the crystal."]}, "run_times": {"this_property": ["r²SCAN single point with independent-particle optics (6 atoms, 324 k-points, 162-point k-mesh for the optics, 99 bands, k·p interpolation between the k-points): 51 s on 4 vCPUs (AMD EPYC)."]}}